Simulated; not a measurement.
{"formula": "C13H15ClN2O6", "space_group": "P2_1", "property": "spin–orbit splittings at the band edges", "method": {"name": "r²SCAN with spin–orbit coupling", "program": "dft", "known_error": "In our tests on 11 semiconductors with no atom heavier than tellurium, r²SCAN's split-off energies were typically 5% under the measured ones (in Carrier and Wei, arXiv:cond-mat/0403409), while its gaps are usually too narrow, and its spin splittings have had only one test against measurement (Sakano et al., arXiv:1205.3005)."}, "notes": ["The bands, and so the gap, were made self-consistent with spin–orbit coupling, with no atom moved.", "Coordinates of k are in the reciprocal axes of the conventional cell.", "The remaining notes are on the crystal's structure and ground state.", "In a crystal of molecules, the gap in r²SCAN+rVV10 was typically 35 to 45% narrower than by G₀W₀ in our tests."], "caution": "The crystal's structure or ground state is in some doubt; see the notes after the results.", "values": {"r²SCAN_gap_without_the_coupling_eV": 2.17, "r²SCAN_gap_with_the_coupling_eV": 2.17, "valence_top_at": "Γ", "conduction_bottom_at": "zone-boundary point k = (0, 0, 0.5)", "valence_spin_splitting_meV": 0, "valence_spin_splitting_coefficient_α_eV_Å": "under 0.05", "conduction_spin_splitting_meV": 0, "conduction_spin_splitting_coefficient_α_eV_Å": "under 0.05"}, "structure": {"cell": {"a": 5.069, "b": 10.542, "c": 13.022, "beta": 92.07}, "sites": [["C", "2a", 0.0385, -0.0048, 0.0631], ["C", "2a", 0.0667, 0.9556, 0.9633], ["C", "2a", 0.0704, 0.4472, 0.2236], ["C", "2a", 0.098, 0.5004, 0.1175], ["C", "2a", 0.1687, 0, 0.7215], ["C", "2a", 0.1581, 0.5826, 0.9115], ["C", "2a", 0.2328, 0.9147, 0.6308], ["C", "2a", 0.2573, 0.3418, 0.6424], ["C", "2a", 0.3258, 0.2067, 0.6681], ["C", "2a", 0.2895, 0.5878, 0.0953], ["C", "2a", 0.3224, 0.6267, 0.994], ["C", "2a", 0.4014, 0.7077, 0.5924], ["C", "2a", 0.3022, 0.1953, 0.4022], ["H", "2a", 0.0585, 0.3523, 0.6087], ["H", "2a", 0.0655, 0.6609, 0.3179], ["H", "2a", 0.0494, 0.3445, 0.2177], ["H", "2a", 0.2185, 0.887, 0.9472], ["H", "2a", 0.3029, 0.6211, 0.6161], ["H", "2a", 0.2683, 0.3973, 0.7134], ["H", "2a", 0.2479, 0.4667, 0.2708], ["H", "2a", 0.2105, 0.2844, 0.4244], ["H", "2a", 0.3409, 0.9951, 0.7742], ["H", "2a", 0.3284, 0.6779, 0.8129], ["H", "2a", 0.4022, 0.3795, 0.5906], ["H", "2a", 0.3256, 0.7351, 0.5163], ["H", "2a", 0.2414, 0.1211, 0.4547], ["H", "2a", 0.4167, 0.6279, 0.1551], ["H", "2a", 0.231, 0.1701, 0.3247], ["O", "2a", 0.2017, 0.9422, 0.5412], ["O", "2a", 0.1795, 0.6171, 0.8144], ["O", "2a", 0.3247, 0.8037, 0.6663], ["O", "2a", 0.3132, 0.2427, 0.9542], ["O", "2a", 0.4339, 0.2479, 0.1155], ["O", "2a", 0.5566, 0.1678, 0.6717], ["N", "2a", 0.124, 0.1299, 0.6911], ["N", "2a", 0.4627, 0.2104, 0.025], ["Cl", "2a", 0.237, 0.9331, 0.1612]], "relaxed_in": "r²SCAN+rVV10", "starting_structure": "a measured one from the Crystallography Open Database"}, "ground_state": {"method": "r²SCAN+rVV10", "program": "dft", "energy_above_hull_meV_per_atom": 309, "magnetic_order": "none"}, "notes_on_the_results": {"notes": ["Without the coupling, neither edge is a threefold level that lies clear of the other bands, so no split-off energy is given.", "Spins at the valence edge: the band's two branches lie within 1 meV of each other. Near Γ they have no splitting that is linear in k, or one with a coefficient under 0.05 eV Å. The fit gives about 0.005, which is too small to be resolved here.", "Spins at the conduction edge: the band's two branches lie within 1 meV of each other. Near the zone-boundary point k = (0, 0, 0.5) they have no splitting that is linear in k, or one with a coefficient under 0.05 eV Å.", "The remaining notes are on the crystal's structure and ground state.", "The crystal's relaxation moved far from the starting structure."]}, "run_times": {"this_property": ["r²SCAN single point, 2 runs (74 atoms): 17 s (16 k-points) and 54 s (72 k-points) on 16 vCPUs (Intel Xeon).", "r²SCAN single point with band energies, 2 runs (74 atoms, 16 k-points): 42 s (bands at 10 k-points) and 54 s (bands at 55 k-points) on 16 vCPUs (Intel Xeon).", "r²SCAN+SOC single point with band energies (74 atoms, 16 k-points, with a search for the band edges over many further k-points): 5.8 min on 16 vCPUs (Intel Xeon).", "Together these used 2.3 vCPU-hours."]}}